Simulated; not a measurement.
{"formula": "Gd3GaO", "space_group": "Pm-3m", "property": "plasma frequency and Fermi velocity", "method": {"name": "r²SCAN", "program": "The DFT code and BoltzTraP2 26.3.1", "known_error": "In our tests on 28 metals, its plasma frequencies missed the measured ones by 13% in the median and were mostly too high, most of all in the magnets Fe and FeSn, at 1.7 and 2.6 times the measured."}, "notes": ["BoltzTraP2 interpolated the bands from 1834 irreducible k-points. The sums over the Fermi surface are at 300 K, without spin–orbit coupling, averaged over magnetic domains. The plasma frequency is Drude's, unscreened. All electrons are taken to have one mean free path λ, which isn't calculated. Correlations that make electrons heavier are left out.", "These are the figures of the magnetic order that is given, and can change much with that order.", "The remaining notes are on the crystal's structure and ground state.", "r²SCAN can choose the wrong magnetic order in a metal."], "caution": "The crystal's structure or ground state is in some doubt; see the notes after the results.", "structure": {"cell": {"a": 4.755}, "sites": [["Gd", "3c", 0, 0.5, 0.5], ["Ga", "1a", 0, 0, 0], ["O", "1b", 0.5, 0.5, 0.5]], "relaxed_in": "r²SCAN", "starting_structure": "a calculated one, made by putting other elements into a structure from the Materials Project or the Crystallography Open Database and relaxing it with the learned potential PET-OMat"}, "values": {"plasma_frequency_eV": 2.3, "rms_fermi_velocity_1e5_m_per_s": 3.18, "resistivity_times_mean_free_path_1e-16_ohm_m2": 31.7}, "ground_state": {"method": "r²SCAN", "program": "dft", "energy_above_hull_meV_per_atom": 55, "magnetic_order": "antiferromagnetic"}, "notes_on_the_results": {"notes": ["The remaining notes are on the crystal's structure and ground state.", "In its magnetic order, a distortion strains the crystal by up to 1.5%, which is averaged out in the structure that is given."]}, "run_times": {"this_property": ["r²SCAN single point with band energies, 10 runs (10 atoms, 432 k-points, spin-polarised): from 13 s (bands at 44 k-points) to 67 s (bands at 917 k-points) on 16 vCPUs (AMD EPYC), summing to 6.5 min.", "BoltzTraP2, band interpolation and Boltzmann transport, 5 runs (10 atoms, 12 bands): from 3 s (44 irreducible k-points) to 21 s (1,834 irreducible k-points) on 4 vCPUs (Intel Xeon), summing to 39 s.", "Together these used 1.8 vCPU-hours."]}}